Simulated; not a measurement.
{"formula": "Sr3GeCl2", "space_group": "Immm", "property": "orbital make-up of the electronic states", "method": {"name": "r²SCAN+rVV10, with Löwdin's projections of the states", "program": "our DFT code", "known_error": "In our tests on 61 crystals, our DFT code and VASP agreed within 0.05 eV on a centre and 1 point on a share nine times in ten, but another choice of orbitals often changes a share by 10 to 60% of itself, and typically moves a centre by 0.1 eV, or by 0.3 for an early metal's d and 0.7 for a metal's p."}, "notes": ["Our DFT code projects the states on free atoms' orbitals, made orthogonal by Löwdin's method, and our own script averages over energy, so counts and shares are approximate.", "A shell's centre is the mean energy of the middle 80% of its filled states, over all its element's atoms, and its marks are the means around their 10% and 90% points. Its count includes its share of the bonds, so a formally empty shell has one too.", "Energies are from the valence-band top, and states are counted down to −17 eV. A shell may have gaps between its marks, so its centre is a mean and needn't be a level. Weight in a distant band can pull a mark far out, and the centre too.", "The shares of the highest filled and the lowest empty state are means over any states that are degenerate with them. Those within 0.3 eV can differ, since a flatter band nearby can outweigh that state.", "The rest of the states lies in shells that aren't named, such as most elements' outer s, or in no orbital, as between the atoms. Most metals' empty p shells aren't projected on, so their neighbours' counts and shares take in part of that weight.", "The empty d shell of Sr is projected on for the shares, and not for the counts.", "The d shell of Sr is wide enough to take in part of the neighbours' states, so its weight in the filled states can be too high."], "caution": "The crystal's structure or ground state is in some doubt; see the notes after the results.", "structure": {"cell": {"a": 4.535, "b": 6.142, "c": 13.213}, "sites": [["Sr", "2a", 0, 0, 0], ["Sr", "4i", 0, 0, 0.3465], ["Ge", "2d", 0.5, 0, 0.5], ["Cl", "4j", 0.5, 0, 0.1732]], "relaxed_in": "r²SCAN+rVV10", "starting_structure": "a calculated one, made by putting other elements into a structure from the Materials Project or the Crystallography Open Database and relaxing it with the learned potential PET-OMat"}, "values": {"filled_shells": {"Ge 4s": {"electrons_per_atom": 1.7, "centre_eV": -7.42, "lower_mark_eV": -7.7, "upper_mark_eV": -6.7}, "Ge 4p": {"electrons_per_atom": 4.5, "centre_eV": -1.11, "lower_mark_eV": -1.6, "upper_mark_eV": -0.5}, "Cl 3p": {"electrons_per_atom": 5.8, "centre_eV": -6.54, "lower_mark_eV": -6.9, "upper_mark_eV": -6.3}}, "shares_within_0.3_eV_of_the_valence_band_top_percent": {"Ge 4p": 59, "Sr 4d": 37, "Cl 3p": 1, "the rest": 4}, "shares_within_0.3_eV_of_the_conduction_band_bottom_percent": {"Sr 4d": 92, "Ge 4p": 3, "Cl 3p": 1, "the rest": 4}, "shares_of_the_highest_filled_state_percent": {"Ge 4p": 65, "Sr 4d": 32, "Cl 3p": 2, "the rest": 1}, "shares_of_the_lowest_empty_state_percent": {"Sr 4d": 97, "the rest": 3}}, "ground_state": {"method": "r²SCAN+rVV10", "program": "our DFT code", "energy_above_hull_meV_per_atom": 32, "magnetic_order": "none"}, "notes_on_the_results": {"notes": ["The remaining notes are on the crystal's structure and ground state.", "In r²SCAN+rVV10, a gap as narrow as this crystal's is often half the real one, or less."]}, "run_times": {"this_property": ["Our DFT code, r²SCAN+rVV10 single point with density of states, 2 runs (6 atoms, 8×8×8 k-mesh, 13×13×13 k-mesh for the density of states): 22 to 28 s each on 16 vCPUs (Intel Xeon).", "Of these, the runs added for the analysis of the shells (methods run: r²SCAN+rVV10) used 5.9 vCPU-minutes.", "Of these, the runs added for the analysis of the band edges (methods run: r²SCAN+rVV10) used 7.5 vCPU-minutes.", "A calculation may also rest on runs that weren't added for it."]}}